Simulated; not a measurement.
{"formula": "Co(H3PO4)2(H2PO4)2", "space_group": "P-1", "property": "dielectric response", "method": {"name": "r²SCAN+U+rVV10 (U = 2.3 eV on Co) finite displacements for the vibrations and the Born charges, by forces and Berry phases, and HSE06 perturbation theory for the electronic permittivity, at 0 K, in its magnetic order", "program": "dft", "known_error": "In our tests of this method on magnetic insulators in which HSE06 gave a value, most of them with a U, the electronic permittivity was typically 5% from the measured one (12 crystals, whose mean errors reached 10%), and the static one typically 7% (15, many measured at room temperature, whose mean errors reached 21%), but no tested crystal was molecular or hydrogen-bonded or was made of layers or chains."}, "notes": ["Perturbation theory here doesn't take r²SCAN with spin, so the electronic permittivity is HSE06's, on the same structure.", "Any group that turns in the real crystal, and would add to the static permittivity, is held here in one orientation.", "The indices and the reflectance, at normal incidence, hold well below the gap and above the vibrations, and the polarisability is by Clausius and Mossotti's relation. A single permittivity is a mean over directions, and the single index and the reflectance follow from the mean electronic permittivity. The principal indices are listed lowest first, and the birefringence is their spread.", "Tensors have x along a and y in the plane of a and b, and a Born tensor is that of the atom at its site's listed position, with a row for each direction of the field. An element's sites are numbered in the structure's order.", "The listed frequencies are harmonic, at Γ and transverse, with each degenerate set given once. Stability away from Γ wasn't calculated.", "The remaining notes are on the crystal's structure and ground state.", "In our tests on oxides, the gap in r²SCAN with a U missed measured ones by 0.5 eV on average, and was about as often too wide as too narrow.", "r²SCAN+U+rVV10 can choose the wrong magnetic order, or give one to a crystal that really has none."], "caution": "Some of these results are doubtful; see the notes after them.", "values": {"static_permittivity": 4.88, "electronic_permittivity": 2.42, "ionic_permittivity": 2.46, "refractive_index": 1.56, "principal_refractive_indices": [1.515, 1.569, 1.581], "birefringence": 0.066, "reflectance_below_the_gap": 0.047, "electronic_polarisability_Å3_per_formula_unit": 22.2, "static_permittivity_tensor": [[4.77, 0.45, 0.25], [0.45, 5.58, -0.23], [0.25, -0.23, 4.3]], "electronic_permittivity_tensor": [[2.46, 0.03, 0.05], [0.03, 2.48, -0.02], [0.05, -0.02, 2.32]], "born_charges_e": [{"site": "Co", "mean": 2.24, "tensor": [[2.37, -0.06, -0.33], [-0.12, 2.18, 0.01], [0.07, 0.02, 2.16]]}, {"site": "H1", "mean": 0.95, "tensor": [[0.71, 0.66, 0.19], [0.73, 1.71, 0.45], [0.15, 0.3, 0.43]]}, {"site": "H2", "mean": 0.65, "tensor": [[0.73, -0.34, 0.12], [-0.35, 0.69, -0.17], [0.05, -0.05, 0.51]]}, {"site": "H3", "mean": 0.8, "tensor": [[0.41, -0.25, 0.27], [-0.06, 0.98, -0.55], [0.11, -0.7, 1.01]]}, {"site": "H4", "mean": 0.84, "tensor": [[1.36, 0.58, 0.47], [0.71, 0.72, 0.34], [0.24, 0.16, 0.46]]}, {"site": "H5", "mean": 0.71, "tensor": [[0.94, -0.31, 0.14], [-0.43, 0.67, -0.06], [0.01, 0.03, 0.51]]}, {"site": "P1", "mean": 3.38, "tensor": [[3.05, 0.17, -0.22], [-0.11, 3.88, -0.25], [-0.04, -0.08, 3.2]]}, {"site": "P2", "mean": 3.43, "tensor": [[3.72, 0.01, 0.07], [0.16, 3.35, 0.05], [0.05, 0.07, 3.21]]}, {"site": "O1", "mean": -1.55, "tensor": [[-1.29, 0.09, -0.24], [0.24, -2.52, -0.03], [-0.17, -0.01, -0.82]]}, {"site": "O2", "mean": -1.23, "tensor": [[-1.07, 0.26, 0.31], [0.27, -1.1, -0.2], [0.28, -0.21, -1.51]]}, {"site": "O3", "mean": -1.6, "tensor": [[-1.66, -0.63, 0.03], [-0.68, -1.9, 0.39], [0.04, 0.41, -1.24]]}, {"site": "O4", "mean": -1.67, "tensor": [[-2.28, -0.2, 0.34], [-0.34, -1.56, -0.33], [0.3, -0.27, -1.17]]}, {"site": "O5", "mean": -1.37, "tensor": [[-1.34, -0.02, -0.53], [0.03, -1.26, 0.32], [-0.55, 0.26, -1.5]]}, {"site": "O6", "mean": -1.62, "tensor": [[-1.74, 0.03, -0.69], [-0.1, -1.34, 0.16], [-0.61, 0.26, -1.77]]}, {"site": "O7", "mean": -1.32, "tensor": [[-1.19, 0.34, 0.17], [0.32, -1.43, -0.48], [0.2, -0.46, -1.33]]}, {"site": "O8", "mean": -1.53, "tensor": [[-1.54, -0.35, -0.26], [-0.35, -1.97, 0.34], [-0.1, 0.28, -1.06]]}], "infrared_active_frequencies_cm-1": [99, 103, 115, 132, 163, 177, 183, 223, 228, 246, 265, 296, 332, 349, 390, 422, 467, 492, 503, 528, 531, 558, 601, 664, 769, 852, 885, 904, 922, 960, 1001, 1015, 1041, 1090, 1119, 1134, 1179, 1253, 1325, 1356, 2391, 2768, 2939, 3418, 3448], "permittivity_that_each_adds": [0.04, 0.05, 0.02, 0.02, 0.02, 0.13, 0.15, 0.06, 0.14, 0.07, 0.22, 0.07, 0.01, 0.02, 0.07, 0.08, 0.1, 0.06, 0.02, 0.1, 0.03, 0.08, 0.03, 0.02, 0.06, 0.02, 0.0, 0.02, 0.01, 0.09, 0.04, 0.09, 0.1, 0.08, 0.04, 0.04, 0.02, 0.04, 0.02, 0.0, 0.1, 0.04, 0.04, 0.02, 0.0], "other_optical_frequencies_cm-1": [61, 87, 100, 108, 119, 154, 165, 173, 188, 224, 270, 307, 336, 360, 383, 407, 475, 490, 512, 516, 537, 559, 591, 706, 768, 847, 884, 917, 925, 983, 1022, 1030, 1083, 1099, 1111, 1160, 1177, 1262, 1330, 1359, 2396, 2759, 2933, 3418, 3443], "highest_polar_longitudinal_frequency_cm-1": 3485}, "structure": {"cell": {"a": 5.249, "b": 7.114, "c": 7.97, "alpha": 100.24, "beta": 97.46, "gamma": 92.47}, "sites": [["Co", "1a", 0, 0, 0], ["H", "2i", 0.0135, 0.6343, 0.7596], ["H", "2i", 0.2288, 0.1338, 0.5762], ["H", "2i", 0.3473, 0.3206, 0.9622], ["H", "2i", 0.3659, 0.9095, 0.2643], ["H", "2i", 0.3999, 0.4199, 0.3597], ["P", "2i", 0.0494, 0.3262, 0.7506], ["P", "2i", 0.433, 0.828, 0.7705], ["O", "2i", 0.0965, 0.495, 0.2762], ["O", "2i", 0.106, 0.2333, 0.5667], ["O", "2i", 0.107, 0.8119, 0.1734], ["O", "2i", 0.1617, 0.8189, 0.8164], ["O", "2i", 0.3073, 0.3972, 0.8683], ["O", "2i", 0.3512, 0.1662, 0.0825], ["O", "2i", 0.4443, 0.6503, 0.6244], ["O", "2i", 0.467, 0.0108, 0.6875]], "relaxed_in": "r²SCAN+U+rVV10 (U = 2.3 eV on Co)", "starting_structure": "a calculated one from the Materials Project"}, "ground_state": {"method": "r²SCAN+U+rVV10", "program": "dft", "energy_above_hull_meV_per_atom": 0, "magnetic_order": "ferromagnetic", "kind_of_order_is_decided_in_this_method": false}, "notes_on_the_results": {"notes": ["Of the 2.46 that the ions add to the mean permittivity, 0.22 comes from the vibration at 265 cm⁻¹ (kinetic energy 56% O and 39% Co). The lowest vibration that adds 0.1 or more is at 177 cm⁻¹ (71% O and 18% Co), and adds 0.13. The polar vibrations' mean frequency, weighted by what each adds and taken over inverse squares, is 315 cm⁻¹. That leaves out those under 115 cm⁻¹, which together add only 0.08.", "The lowest optical vibration's kinetic energy is 69% O and 28% P, and the highest one's 94% H.", "A proton lies in a short hydrogen bond, which harmonic vibrations describe poorly.", "The structure's symmetry forbids piezoelectricity.", "For comparison, the crystal was relaxed again and calculated wholly in PBEsol, with a U of 3.32 eV on Co, without dispersion forces. Its volume there is 5.5% larger. Its gap on the k-mesh is then 3.25 eV. That gives a mean electronic permittivity of 2.53 and a static one of 5.46, with the lowest vibration at 66 cm⁻¹. That relaxation, and any run in PBEsol with phonons or Berry phases, count in this record's times, but not in its values.", "The remaining notes are on the crystal's structure and ground state.", "The magnetic order is undecided, since the lowest states are too close to rank with confidence."]}, "run_times": {"this_property": ["r²SCAN+U+rVV10 finite-difference Γ-point phonons with their ground state (31 atoms, 36 k-points, spin-polarised): 3.7 h on 16 vCPUs (AMD EPYC).", "r²SCAN+U+rVV10 single point with Berry-phase polarisation, 94 runs (31 atoms, 60 k-points, spin-polarised): 19 to 42 s each on 16 vCPUs (AMD EPYC), summing to 39 min.", "HSE06 single point (31 atoms, 12 k-points, spin-polarised): 29 s on 16 vCPUs (AMD EPYC).", "HSE06 DFPT permittivity and Born charges with their ground state (31 atoms, 12 k-points, further k-points of its own for the field's response, spin-polarised): 2.9 min on 32 vCPUs (AMD EPYC).", "PBEsol+U single point, 2 runs (31 atoms, 36 k-points, spin-polarised): 9 to 10 s each on 16 vCPUs (AMD EPYC).", "PBEsol+U search for the lowest filling of the orbitals (31 atoms, 12 k-points, spin-polarised, light settings): 55 s on 4 vCPUs (AMD EPYC).", "PBEsol+U relaxation, 2 runs (31 atoms, spin-polarised): 31 s (36 k-points, 13 steps) and 33 s (140 k-points, 2 steps) on 16 vCPUs (AMD EPYC).", "PBEsol+U single point with band energies, 2 runs (31 atoms, 140 k-points, spin-polarised): 28 s (bands at 131 k-points) and 35 s (bands at 37 k-points) on 16 vCPUs (AMD EPYC).", "PBEsol+U DFPT Γ-point phonons, permittivity and Born charges with their ground state (31 atoms, 40 k-points, spin-polarised): 61 min on 16 vCPUs (AMD EPYC).", "Together these used 89 vCPU-hours."]}}